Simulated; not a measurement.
{"formula": "NaSc(SeO3)2", "space_group": "Pnma", "property": "the band gap as a Kohn–Sham gap plus an explicit derivative discontinuity", "method": {"name": "the GLLB-SC potential, starting from the crystal as relaxed in r²SCAN", "program": "GPAW 26.7.0", "run_in": "GLLB-SC", "in_general": "Kuisma and colleagues' potential (2010) models exact exchange, and jumps when an electron is added. It runs self-consistently on the ground state's structure, in any antiferromagnetic order, without spin–orbit coupling. Against measured gaps (Tran and Blaha's list, 2017), at measured cells, ours err by 0.35 eV without bias for 29 common s–p semiconductors. They average 0.8 eV too high for 19 wide-gap insulators, and 0.9 too low for four copper(I) compounds. GPAW gives the levels and the discontinuity, and our own scripts find the band edges. Any check in JDFTx uses pseudopotentials from an atomic solver of our own, since it can't read GPAW's files."}, "values": {"band_gap_in_GLLB-SC_in_eV": 6.49, "excess_of_the_least_direct_gap_over_the_band_gap_in_GLLB-SC_in_eV": 0}, "structure": {"cell": {"a": 12.793, "b": 5.497, "c": 8.149}, "sites": [["Na", "4c", 0.1073, 0.25, 0.0129], ["Sc", "4c", 0.4008, 0.25, 0.2008], ["Se", "4c", 0.2081, 0.25, 0.4952], ["Se", "4c", 0.4293, 0.25, 0.7826], ["O", "4c", 0.336, 0.25, 0.4383], ["O", "4c", 0.476, 0.25, 0.9766], ["O", "8d", 0.0037, 0.5131, 0.1974], ["O", "8d", 0.2102, 0.0079, 0.625]], "relaxed_in": "r²SCAN", "starting_structure": "a measured one from the Crystallography Open Database"}, "notes_on_the_results": {"notes": ["Band gap in GLLB-SC, by GPAW, on the structure that r²SCAN gave: 6.49 eV, direct, at Γ.", "The Kohn–Sham levels lie 4.73 eV apart, and the derivative discontinuity raises the empty ones by 1.77 eV.", "Band gap in r²SCAN itself, by our DFT code in the ground state: 4.32 eV, indirect, from Γ to the zone-boundary point k = (0, 0, 0.5). Here k is in the reciprocal axes of the conventional cell."]}, "run_times": {"this_calculation": ["GPAW, GLLB-SC ground state and band-edge search (40 atoms, 24 k-points): 2.4 h on 16 vCPUs (AMD EPYC)."]}}